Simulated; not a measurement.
{"formula": "CsNp3O9", "space_group": "P-1", "property": "electric field gradients and quadrupole couplings", "method": {"name": "r²SCAN+U (U = 1 eV on Np)", "program": "dft", "known_error": "In our tests on 74 crystals, none a known magnet or with a U, 83 quadrupole couplings lay typically 10% from the measured ones, but small ones can be far off, and in four salts with nearly degenerate d orbitals Fe's Mössbauer splittings were mostly 1.6 to 3 times too large."}, "notes": ["The gradients are for atoms at rest. Vzz is the tensor's principal value of largest size. A coupling is the size of eQVzz/h, for the isotope's tabulated quadrupole moment Q (Stone, IAEA, INDC(NDS)-0833, 2021). A site's number counts its element's sites in the structure's order.", "Spin–orbit coupling is left out, which can move the gradients at and beside Np. In our tests it moved some heavy elements' by next to nothing, and Bi's in Bi₂Se₃ by over half.", "The gradients are those of the magnetic state, whose order, uneven filling of the orbitals or slight distortion can give a site a gradient or an asymmetry that the structure's symmetry forbids. Where it makes a site's atoms differ, the largest is given. An NQR line leaves out the hyperfine field of that order, which would split it.", "The remaining notes are on the crystal's structure and ground state.", "The ground state's moments on neptunium are the spins alone, without the orbital moments that spin–orbit coupling brings. The real moments on neptunium, and their order, may be quite different, or they may vanish.", "With spin–orbit coupling a gap in r²SCAN+U is usually too narrow, so it needn't be nearer the real one than the gap without.", "r²SCAN+U can choose the wrong magnetic order, or give one to a crystal that really has none.", "With a U, an order of the f orbitals can distort a crystal far more than it really does."], "caution": "Some of these results are doubtful; see the notes after them.", "values": {"sites": {"Cs": {"Vzz_1e21_V_per_m2": 5.1, "asymmetry": 0.18, "isotope": "133Cs", "quadrupole_coupling_size_MHz": 0.423, "highest_NQR_line_MHz": 0.09}, "Np1": {"Vzz_1e21_V_per_m2": null}, "Np2": {"Vzz_1e21_V_per_m2": null}, "Np3": {"Vzz_1e21_V_per_m2": null}, "O1": {"Vzz_1e21_V_per_m2": 5.28, "asymmetry": 0.37, "Vzz_axis": "along a (towards a neighbouring Np)", "isotope": "17O", "quadrupole_coupling_size_MHz": 3.27, "highest_NQR_line_MHz": 0.956}, "O2": {"Vzz_1e21_V_per_m2": 5.26, "asymmetry": 0.77, "Vzz_axis": "along a (towards a neighbouring Np)", "isotope": "17O", "quadrupole_coupling_size_MHz": 3.26, "highest_NQR_line_MHz": 0.895}, "O3": {"Vzz_1e21_V_per_m2": 4.14, "asymmetry": 0.85, "Vzz_axis": "towards a neighbouring Np", "isotope": "17O", "quadrupole_coupling_size_MHz": 2.56, "highest_NQR_line_MHz": 0.695}, "O4": {"Vzz_1e21_V_per_m2": 3.76, "asymmetry": 0.61, "Vzz_axis": "at 22° to its shortest bond (to Np)", "isotope": "17O", "quadrupole_coupling_size_MHz": 2.33, "highest_NQR_line_MHz": 0.656}, "O5": {"Vzz_1e21_V_per_m2": 4.24, "asymmetry": 0.52, "Vzz_axis": "towards a neighbouring Np", "isotope": "17O", "quadrupole_coupling_size_MHz": 2.63, "highest_NQR_line_MHz": 0.752}, "O6": {"Vzz_1e21_V_per_m2": 4.48, "asymmetry": 0.22, "Vzz_axis": "towards a neighbouring Np", "isotope": "17O", "quadrupole_coupling_size_MHz": 2.77, "highest_NQR_line_MHz": 0.824}}}, "structure": {"cell": {"a": 4.149, "b": 7.966, "c": 8.017, "alpha": 60.83, "beta": 89.82, "gamma": 89.67}, "sites": [["Cs", "1a", 0, 0, 0], ["Np", "1e", 0.5, 0.5, 0], ["Np", "1f", 0.5, 0, 0.5], ["Np", "1h", 0.5, 0.5, 0.5], ["O", "1b", 0, 0, 0.5], ["O", "1c", 0, 0.5, 0], ["O", "1g", 0, 0.5, 0.5], ["O", "2i", 0.4945, 0.211, 0.5905], ["O", "2i", 0.4986, 0.5956, 0.1772], ["O", "2i", 0.4998, 0.196, 0.2275]], "relaxed_in": "r²SCAN+U (U = 1 eV on Np)", "starting_structure": "a calculated one from the Alexandria database"}, "ground_state": {"method": "r²SCAN+U", "program": "dft", "energy_above_hull_meV_per_atom": 0, "magnetic_order": "antiferromagnetic"}, "notes_on_the_results": {"notes": ["In 10²¹ V/m², Vzz comes out as +33.9 (asymmetry 0.47) at Np1, +17.5 (asymmetry 0.20) at Np2 and +30.3 (asymmetry 0.31) at Np3. That isn't given as a value, since the f shell may be partly filled, and this calculation can't be relied on for which of its orbitals are filled.", "By Löwdin's projections, O1's p orbital along the axis of Vzz holds 1.43 electrons, and the two across it 1.62 each on average; O2's p orbital along the axis of Vzz holds 1.43 electrons, and the two across it 1.62 each on average; O6's p orbital along the axis of Vzz holds 1.44 electrons, and the two across it 1.61 each on average. These counts move charge from anions to cations, so they compare only between sites with like neighbours, and to about 0.03 electron. In our tests an imbalance of under 0.2 electron followed the gradient poorly.", "Where the asymmetry is near 1, Vzz's sign and axis say little.", "The remaining notes are on the crystal's structure and ground state.", "The crystal's structure is within 0.1 Å of space group P2/m.", "The crystal's relaxation began in space group P6/mmm with 13 atoms in the primitive cell, and didn't keep that symmetry.", "The electrons with a U may settle in several states, and this is the lowest that a search found in this cell."]}, "run_times": {"this_property": ["r²SCAN+U single point with electric field gradients (26 atoms, 100 k-points, spin-polarised): 3.8 min on 16 vCPUs (Intel Xeon).", "r²SCAN+U single point (26 atoms, 100 k-points, spin-polarised): 1.9 min on 16 vCPUs (AMD EPYC).", "Together these used 90 vCPU-minutes."]}}